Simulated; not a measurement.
{"formula": "Ti6VO12", "space_group": "P-1", "property": "refractive index and optical absorption", "method": {"name": "r²SCAN+U by independent particles, moved to HSE06's gap, without excitons, local fields, phonons or spin–orbit coupling", "program": "dft", "known_error": "We have no test on magnets, and in our tests on 54 other crystals with direct gaps over 1.2 eV, it missed the refractive index measured below the gap by 3% on average."}, "notes": ["HSE06 can hold up moments and open a false gap in a compound that is really a metal, as many with one d electron or a mixed valence are.", "The onsets share the error of HSE06's gap. In our tests on seven magnetic oxides of Ti or V, HSE06's gap was 0.9 to 2.2 eV wider than the measured one.", "Coordinates of k are in the reciprocal axes of the conventional cell.", "The remaining notes are on the crystal's structure and ground state.", "In our tests on oxides, the gap in r²SCAN with a U missed measured ones by 0.5 eV on average, and was about as often too wide as too narrow.", "r²SCAN+U can choose the wrong magnetic order, or give one to a crystal that really has none.", "With a U, an order of the d orbitals can distort a crystal far more than it really does."], "caution": "Some of these results are doubtful; see the notes after them.", "structure": {"cell": {"a": 5.757, "b": 7.556, "c": 9.213, "alpha": 92.82, "beta": 90.02, "gamma": 104.42}, "sites": [["Ti", "2i", 0.1507, 0.468, 0.1348], ["Ti", "2i", 0.1541, 0.9677, 0.6369], ["Ti", "2i", 0.3033, 0.3683, 0.758], ["Ti", "2i", 0.3053, 0.8735, 0.2611], ["Ti", "2i", 0.3875, 0.284, 0.4161], ["Ti", "2i", 0.3883, 0.7801, 0.9158], ["V", "1a", 0, 0, 0], ["V", "1g", 0, 0.5, 0.5], ["O", "2i", 0.038, 0.2752, 0.3981], ["O", "2i", 0.0414, 0.7765, 0.8982], ["O", "2i", 0.0895, 0.1167, 0.8002], ["O", "2i", 0.0915, 0.6257, 0.2996], ["O", "2i", 0.1809, 0.9908, 0.4237], ["O", "2i", 0.1829, 0.4939, 0.9269], ["O", "2i", 0.317, 0.0084, 0.082], ["O", "2i", 0.318, 0.5106, 0.5774], ["O", "2i", 0.4093, 0.3796, 0.2005], ["O", "2i", 0.4163, 0.8795, 0.7011], ["O", "2i", 0.4277, 0.7065, 0.1213], ["O", "2i", 0.4413, 0.194, 0.6181]], "relaxed_in": "r²SCAN+U (U = 1.4 eV on Ti and 1 eV on V)", "starting_structure": "a calculated one from the Alexandria database"}, "values": {"refractive_index_at_long_wavelengths": 2.61, "electronic_permittivity": 6.82, "refractive_index_at_589_nm": 2.25, "refractive_index_at_589_nm_by_polarisation": {"at 50° from b": 2.06, "at 15° from a": 2.17, "at 42° from c": 2.5}, "birefringence_at_long_wavelengths": 0.237, "birefringence_at_589_nm": 0.446, "abbe_number": null, "onset_of_direct_absorption_at_1_per_μm_eV": 1.16, "onset_above_band_gap_eV": 0.07, "onset_of_direct_absorption_at_10_per_μm_eV": 1.44, "direct_absorption_at_589_nm_per_μm": 12, "efficiency_of_an_ideal_solar_cell_0.5_μm_thick_by_direct_absorption_percent": 30.4}, "ground_state": {"method": "r²SCAN+U", "program": "dft", "energy_above_hull_meV_per_atom": 36, "magnetic_order": "ferromagnetic"}, "notes_on_the_results": {"notes": ["Every transition is moved up by 0.73 eV, which makes the least direct gap 1.16 eV, as in HSE06. The band gap in HSE06 is 1.10 eV, and without phonons nothing is absorbed between the two.", "The transition across r²SCAN+U's least direct gap, at the zone-boundary point k = (0.5, −0.5, 0.5), is weak: its Kane energy 2|p|²/m is 0.04 eV, as a mean over polarisations. No transition at that point up to 3.0 eV higher has a mean Kane energy of 1 eV.", "Some polarisation reaches 1 per μm at 1.16 eV, and at 1.35 eV all of them do, a spread of 0.18 eV. The first polarisation lies at 33° from a and the last at 14° from c, 70° apart.", "Up to 8 eV, the mean ε₂, smoothed, has a peak of 3.7 at 1.6 eV.", "Light of 589 nm lies above the direct gap, so the index there is the real part of a complex one, which we haven't tested and which can change fast with the wavelength. The mean index doesn't rise from 656 nm to 486, where it is 2.58 and 2.23, so it has no Abbe number.", "Sunlight (AM1.5G) offers 44.3 mA/cm² above the band gap of 1.10 eV, of which a film 500 nm thick on a mirror, with no reflection at its front, absorbs 41.2 by direct transitions. With only the radiative loss of a perfect absorber with that gap, a film's efficiency would be 30.4%. That is as uncertain as the absorption near the edge.", "The shift exceeds the gap that it corrects, so the strength of the absorption near the edge is uncertain. Where that absorption is strong, the index is uncertain too, even at long wavelengths. In a magnet one shift for all transitions is crude, and those within an ion's own shell, which colour many such crystals, are missing.", "The remaining notes are on the crystal's structure and ground state.", "The crystal's relaxation began in space group R-3 with 19 atoms in the primitive cell, and didn't keep that symmetry."]}, "run_times": {"this_property": ["HSE06 single point with band energies (38 atoms, 24 k-points, bands at 6 k-points, spin-polarised): 4.1 min on 16 vCPUs (AMD EPYC).", "r²SCAN+U single point with independent-particle optics, 2 runs (38 atoms, 105 k-points, spin-polarised): 3.5 min (1 k-point for the optics, 113 empty bands) and 51 min (164 empty bands) on 16 vCPUs (AMD EPYC).", "Together these used 16 vCPU-hours."]}}